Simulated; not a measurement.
{"step": "CC(CF3)O* → CF3CO* + C*", "face": "Rh(211)", "about": "Part of a network of reactions for the thermal atomic layer deposition of Rh on itself. The slab was cut from the crystal at rev-vdW-DF2's lattice (a = 3.811 Å), and is 8.4 Å thick, with its lowest 50% of atoms held. It has (111) terraces three atoms wide, between (100) steps. In rev-vdW-DF2's tests of this slab with Cl, CO and an adatom, a finer k-mesh than the energies' moved an energy of adsorption by up to 0.02 eV (1.3%), a wider cell (where the site was the same) by 0.006 eV (0.4%), and more held layers by 0.03 eV (1.7%), where the percentages are of those energies' mean size. The clean slab has no moment in rev-vdW-DF2, but r²SCAN+rVV10 has a magnetic state that is 2 meV an atom lower, which isn't used.", "method": "Plane-wave PAW DFT in our DFT code. rev-vdW-DF2 made the structures and vibrations, from starts that learned potentials proposed, and r²SCAN+rVV10, optB88-vdW and RPBE are single points on those structures. optB88-vdW is close kin to rev-vdW-DF2, so their agreement shows little, and RPBE has no dispersion, so it binds large fragments too weakly. A star marks what is adsorbed. Each fragment is alone in its cell on a clean face, where a film that grows is crowded and rough. Energies are electronic, with no zero-point energy unless they say so. The slab is Rh72, with its lowest 36 atoms held, in a cell of 1.07 nm² by 25 Å, with a dipole correction. Its k-mesh is 2×2 shifted for structures and 3×3 for energies, which are extrapolated from a Gaussian smearing of 0.2 eV. Each energy had a search for lower electronic states. rev-vdW-DF2's also tested for a magnet, and the other methods have spin only where it found one. Wavenumbers are with the slab held still, so by the reduced mass the stretch of a bond to one of its atoms is too low, by up to about half where that atom is much the lighter. Reactants and products are each at their lowest found, and apart, from runs that aren't among those timed here. Atoms count as bonded within 1.22 times the sum of their covalent radii plus 0.1 Å, and hollows of different stacking aren't told apart.", "search": "The learned potential PET-MAD began 18 scans and 40 guesses with the bonds half made, and refined the lowest, which it also tried at 24 other places. Another learned potential climbed from 32 copies of the lowest tops. DFT tried 4 of the lowest paths, and a lower one may exist. Moves between sites and conformers are taken to be faster than the step. One calculator jumped between all these structures, which is the likely cause of any warning on its trajectory's energy.", "known_errors": ["Against 15 barriers of small molecules on Ru, Rh, Ir and NiAl, derived from measurements (three are those of functionals that match molecular beams, one of them RPBE), the mean absolute error was 0.41 eV (46% of the mean size) in rev-vdW-DF2, 0.50 (55%) in r²SCAN+rVV10, 0.35 (39%) in optB88-vdW and 0.16 (18%) in RPBE. On average rev-vdW-DF2 put the 7 from the gas 0.56 eV (77%) too low, the 5 splittings on the surface 0.29 eV (31%) too low and the 3 recombinations 0.28 eV (22%) too high. In rev-vdW-DF2, 29 differences between them of over 0.2 eV (0.87 on average) were 58% off, and 86% had the right sign. So rev-vdW-DF2 missed our pass mark (0.2 eV and 25%, with differences under 50% off and 85% right in sign). RPBE met it. Trends between faces are barely tested. No measured case had a halogen, a precursor or a large ligand, or was on Mo or a silicide.", "A random 162 steps were searched again on PET-MAD alone, about three times as hard and from another seed. In rev-vdW-DF2 its top was over 0.1 eV lower (about 14% of a typical barrier) in 24, and that much higher in 11. Only 10 of the lower ones were converged saddles that lead to the products, and those were at most 0.5 eV lower.", "As a test of the program alone, VASP made r²SCAN+rVV10 single points on the same structures for 1099 steps of smaller fragments without spin. Its barriers differed from our DFT code's by a mean 0.004 eV (0.6% of their mean size), and by at most 0.03."], "outcome": "The top is a saddle that was converged on DFT's forces, with a negative curvature along its mode. DFT relaxations from its two sides gave the structures before and after it. Those could stop at 0.05 eV/Å, so either may be a shelf and no true minimum.", "top_above_the_reactants_eV": {"rev-vdW-DF2": 1.12, "r²SCAN+rVV10": 1.23, "optB88-vdW": 1.08, "RPBE": 1.01, "range": "0.22 eV, 20% of their mean size (0.15 eV without RPBE)"}, "reaction_energy_eV": {"rev-vdW-DF2": -0.1, "r²SCAN+rVV10": -0.16, "optB88-vdW": -0.03, "RPBE": -0.16, "range": "0.13 eV, 116% of their mean size (0.13 eV without RPBE)", "signs": "too near zero to tell"}, "rates": {"about": "By transition-state theory, at kT/h over the highest in free energy of the top and the two sides, with no tunnelling, diffusion or count of equivalent paths. Where two fragments meet, a constant is per site, and is to be multiplied by both coverages. The adsorbate's atoms vibrate harmonically on a rigid slab, with imaginary modes and those under 50 cm⁻¹ raised to that, which understates the entropy of what is loosely bound.", "°C": [200, 300, 400], "forward": {"rev-vdW-DF2_zero_point_change_to_the_top_eV": -0.06, "rev-vdW-DF2_prefactor_over_the_top_at_300_°C_per_s": "1.2e+13", "log10_rate_constant_per_s": {"rev-vdW-DF2": [1.7, 3.8, 5.2], "r²SCAN+rVV10": [0.6, 2.8, 4.4], "optB88-vdW": [2.2, 4.1, 5.5], "RPBE": [3.0, 4.8, 6.1], "range": [2.4, 2.0, 1.7], "range_without_RPBE": [1.6, 1.3, 1.1]}}, "backward": {"rev-vdW-DF2_zero_point_change_to_the_top_eV": -0.01, "rev-vdW-DF2_prefactor_over_the_top_at_300_°C_per_s": "4.7e+12", "log10_rate_constant_per_s": {"rev-vdW-DF2": [-0.3, 2.0, 3.6], "r²SCAN+rVV10": [-2.0, 0.6, 2.4], "optB88-vdW": [0.9, 3.0, 4.4], "RPBE": [0.3, 2.5, 4.0], "range": [2.9, 2.4, 2.0], "range_without_RPBE": [2.9, 2.4, 2.0]}}}, "in_rev-vdW-DF2": {"apart": {"CC(CF3)O*": "C to 3 Rh; C to 1 Rh; O to 2 Rh", "C*": "C to 5 Rh", "CF3CO*": "O to 1 Rh; C to 2 Rh"}, "along_the_path": {"before": {"eV_against_the_top_on_the_structures_mesh": -0.68, "parting_C1–C2_Å": 1.48, "bonded": "C to 3 Rh; C to 1 Rh; O to 2 Rh"}, "top": {"eV_against_the_top_on_the_structures_mesh": 0.0, "parting_C1–C2_Å": 2.11, "bonded": "C to 3 Rh; C to 1 Rh; O to 1 Rh"}, "after": {"eV_against_the_top_on_the_structures_mesh": -0.6, "parting_C1–C2_Å": 3.77, "bonded": "C to 3 Rh; C to 1 Rh; O to 1 Rh"}}, "at_the_top": {"bonds_to_the_slab_Å": {"C1–Rh(s)": [1.93, 1.94, 1.98], "C2–Rh(s)": [2.03], "O3–Rh(s)": [2.11]}, "own_bonds_Å": {"C2–O3": 1.28, "C2–C4": 1.54, "C4–F5": 1.35, "C4–F6": 1.36, "C4–F7": 1.35}, "bader_charge_e": -0.82, "bader_charges_e": {"C1": -0.39, "C2": 0.69, "O3": -1.01, "C4": 1.77, "F5": -0.62, "F6": -0.62, "F7": -0.64}, "work_function_eV": {"clean": 5.15, "with_it": 5.6}, "d_band_centre_of_the_bonded_atoms_when_clean_eV": -1.76, "largest_move_of_a_slab_atom_Å": 0.15, "wavenumbers_cm-1": "346i 51 57 60 126 210 223 277 361 435 468 486 524 550 594 692 849 1065 1101 1145 1290", "structure_Å": "C1 0.00 0.00 0.16; C2 -0.75 -1.64 1.27; O3 0.18 -2.50 1.45; C4 -1.19 -0.87 2.52; F5 -0.15 -0.31 3.17; F6 -1.79 -1.73 3.38; F7 -2.08 0.11 2.24; Rh(s) -0.75 -0.78 -1.45; Rh(s) -0.41 1.79 -0.58; Rh(s) 1.76 0.08 -0.62; Rh(s) -2.14 -2.44 0.03; Rh(s) 0.00 -4.09 0.08"}}, "run_times": ["a search for a fragment's poses with the learned potential PET-MAD (79 atoms): 1,078 s on 16 vCPUs (AMD EPYC).", "a search for a step's saddles with the learned potential PET-MAD (79 atoms): 649 s on 16 vCPUs (AMD EPYC).", "rev-vdW-DF2 search for a saddle and its ends in our DFT code, with the learned potential PET-MAD choosing the steps, 2 runs (79 atoms): 437 to 848 s each on 16 vCPUs (AMD EPYC).", "rev-vdW-DF2 relaxation of a slab in our DFT code (72 atoms): 34 s on 16 vCPUs (AMD EPYC).", "rev-vdW-DF2 single point on a slab in our DFT code, with a search for lower electronic states, 3 runs (72 to 79 atoms): 25 to 904 s each on 16 vCPUs (AMD EPYC, Intel Xeon).", "r²SCAN+rVV10 single point on a slab in our DFT code, with a search for lower electronic states, 2 runs (72 to 79 atoms): 122 to 151 s each on 16 vCPUs (AMD EPYC).", "optB88-vdW single point on a slab in our DFT code, with a search for lower electronic states, 2 runs (72 to 79 atoms): 38 to 58 s each on 16 vCPUs (AMD EPYC).", "RPBE single point on a slab in our DFT code, with a search for lower electronic states, 2 runs (72 to 79 atoms): 29 to 56 s each on 16 vCPUs (AMD EPYC).", "searches for saddles and their ends with a learned potential, and not DFT (79 atoms): 7 s on one shared H100.", "rev-vdW-DF2 force constants of an adsorbate by finite differences in our DFT code, 2 runs (79 atoms): 489 to 739 s each on 16 vCPUs (AMD EPYC)."]}